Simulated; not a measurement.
{"formula": "MgMnIn4S8", "space_group": "R3m", "property": "infrared spectrum", "method": {"name": "r²SCAN, from the harmonic vibrations at Γ and the Born charges, with those charges from Berry phases, and with the electronic permittivity in PBEsol+U (U = 3.9 eV on Mn)", "program": "dft", "known_error": "In our tests of r²SCAN on 200 measured infrared and Raman lines of 41 crystals, half of the frequencies were within 1.6% and nine in ten within 7%, soft ones worst, but no intensity was compared with a measurement; none of those tests was on a magnet."}, "notes": ["By symmetry, the optical modes are 10A1 + 13E, seen in both Raman and infrared spectra; and 3A2, seen in neither.", "Only a few kinds of bond are examined in naming a mode's motion, so it may also stretch others.", "The magnetic order has less symmetry than the atoms, and the modes are averaged over its domains, so any splitting that it causes is left out.", "The lines are at their harmonic, transverse frequencies. Stability away from Γ wasn't calculated. Intensities are areas, averaged over directions and for a mole of the formula as it's written. A relative one has the largest as 100, and is null where symmetry forbids the line. Brackets give the direction of the field that is absorbed. Only the main shares of the kinetic energy are given.", "The remaining notes are on the crystal's structure and ground state.", "r²SCAN can choose the wrong magnetic order, or give one to a crystal that really has none."], "caution": "The crystal's structure or ground state is in some doubt; see the notes after the results.", "values": {"infrared_active_lines": 23, "strongest_line_cm-1": null}, "structure": {"cell": {"a": 7.652, "c": 18.526}, "sites": [["Mg", "3a", 0, 0, 0], ["Mn", "3a", 0, 0, 0.3753], ["In", "3a", 0, 0, 0.7607], ["In", "9b", 0.1625, 0.8375, 0.2144], ["S", "3a", 0, 0, 0.1342], ["S", "3a", 0, 0, 0.6238], ["S", "9b", 0.1525, 0.8475, 0.4642], ["S", "9b", 0.1768, 0.8232, 0.9613]], "relaxed_in": "r²SCAN", "starting_structure": "a calculated one from the Alexandria database"}, "ground_state": {"method": "r²SCAN", "program": "dft", "energy_above_hull_meV_per_atom": 18, "magnetic_order": "antiferromagnetic"}, "notes_on_the_results": {"notes": ["HSE06 gave no electronic permittivity. The response to a field didn't converge with the k-points of our usual mesh, and no finer one was run. So PBEsol stood in for HSE06, with a U of 3.9 eV on Mn. In our tests PBEsol+U's value was 8 to 34% above HSE06's in seven magnets, and 81% in one with a narrow gap, so it doesn't compare well with another crystal's in HSE06. In PBEsol+U the least direct gap is only 0.18 eV, under our limit of 0.3 eV, below which the response to a field may not be converged. So the spectrum's numbers are only as calculated, and none but the number of lines counts as a value.", "The Born charges, as means over directions and each element's atoms, are 2.31 for Mg, 2.35 for Mn, 3.43 for In and −2.30 for S. A line's dipole needn't follow from the mean Born charges, since their principal values run from −3.39 to −1.71 for S.", "The highest longitudinal wave lies at 365 cm⁻¹.", "The remaining notes are on the crystal's structure and ground state.", "Without a U, the gap in r²SCAN of a compound with moments on an open d shell can be several times too narrow."]}, "run_times": {"this_property": ["r²SCAN finite-difference Γ-point phonons with their ground state (28 atoms, 72 k-points, spin-polarised): 48 min on 16 vCPUs (Intel Xeon).", "r²SCAN single point with Berry-phase polarisation, 51 runs (28 atoms, 100 k-points, spin-polarised): 38 s to 4.0 min each on 16 vCPUs, summing to 1.7 h.", "HSE06 single point (28 atoms, 18 k-points, spin-polarised): 2.5 min on 16 vCPUs (Intel Xeon).", "HSE06 DFPT permittivity and Born charges with their ground state (28 atoms, 18 k-points, spin-polarised): 73 min on 32 vCPUs (Intel Xeon).", "PBEsol+U single point, 2 runs (28 atoms, 18 k-points, spin-polarised): 24 to 28 s each on 4 vCPUs (AMD EPYC).", "PBEsol+U single point (28 atoms, 72 k-points, spin-polarised): 24 s on 16 vCPUs (Intel Xeon).", "PBEsol+U search for the lowest filling of the orbitals (28 atoms, 4 k-points, spin-polarised, light settings): 19 s on 4 vCPUs (AMD EPYC).", "PBEsol+U single point with band energies, 2 runs (28 atoms, 72 k-points, spin-polarised): 29 s (bands at 5 k-points) and 85 s (bands at 96 k-points) on 16 vCPUs (Intel Xeon).", "PBEsol+U DFPT permittivity and Born charges with their ground state (28 atoms, 72 k-points, further k-points of its own for the field's response, spin-polarised): 22 min on 16 vCPUs (Intel Xeon).", "Together these used 86 vCPU-hours."]}}